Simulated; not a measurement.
{"formula": "Al2O3", "space_group": "P-31c", "property": "band gap", "method": {"name": "HSE06, without phonons or spin–orbit coupling, but for the values that name the coupling", "program": "dft"}, "values": {"band_gap_eV": 7.74, "gap_type": "direct", "valence_top_at": "Γ", "conduction_bottom_at": "Γ", "least_direct_gap_eV": 7.74, "band_gap_with_spin_orbit_eV": 7.73}, "measured": ["Measured on Al2O3 (R-3c): band gap 8.8 eV.", "Measured on Al2O3 (α, R-3c): band gap 8.7 eV (single crystal).", "Measured on Al2O3 (α (sapphire), R-3c): band gap 8.8 eV.", "Measured on Al2O3 (sapphire, R-3c): band gap 9.0 eV (300 K).", "Measured on Al2O3 (hR10, R-3c): band gap 8.7 eV (ceramic, >99% purity).", "Measured on Al2O3 (sapphire, R-3c): band gap 8.86 eV (perpendicular orientation)."], "structure": {"cell": {"a": 4.798, "c": 8.977}, "sites": [["Al", "2b", 0, 0, 0], ["Al", "2c", "1/3", "2/3", 0.25], ["Al", "4f", "1/3", "2/3", 0.5372], ["O", "12i", 0.0315, 0.3551, 0.112]], "relaxed_in": "r²SCAN", "starting_structure": "a calculated one from the Alexandria database"}, "ground_state": {"method": "r²SCAN", "program": "dft", "energy_above_hull_meV_per_atom": 86, "band_gap_eV": 6.74, "magnetic_order": "none"}, "notes_on_the_results": {"notes": ["The gap with spin–orbit coupling is HSE06's, less the 0.01 eV that the coupling takes from the gap in r²SCAN on this structure.", "The remaining notes are on the crystal's structure and ground state.", "The crystal lies 86 meV per atom above another structure of this formula, a measured one (COD 2300448) in space group R-3c."], "on_the_method": {"known_error": "In our tests on 19 crystals other than halides to which it gave over 6 eV, HSE06 missed the measured gap, mostly an edge of absorption, by 0.65 eV on average, and was usually too narrow."}}, "run_times": {"this_property": ["HSE06 single point with band energies (20 atoms, 48 k-points, bands at 2 k-points): 9 s on 16 vCPUs (AMD EPYC).", "r²SCAN+SOC single point with band energies (20 atoms, 75 k-points, with a search for the band edges over many further k-points): 5 s on 16 vCPUs (AMD EPYC).", "Together these used 3.7 vCPU-minutes.", "Of these, the runs added for a study of the band edges with spin–orbit coupling (methods run: r²SCAN+SOC) used 80 vCPU-seconds.", "A calculation may also rest on runs that weren't added for it."]}}